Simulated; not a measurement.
{"formula": "Cs2KCoF6", "space_group": "Immm", "property": "surface energy and band edges", "of": {"face": "(1 1 0)", "termination": "half a plane of Cs, with F at 0.33 Å beneath it as cut"}, "method": {"name": "r²SCAN+U (U = 2.3 eV on Co) on a slab, with HSE06 for the band edges that are marked so", "program": "dft", "known_error": "Magnets with a gap are untested, and on ten faces of other crystals ionisation energies were on average 0.8 eV too low in r²SCAN and 0.4 eV off in HSE06, and up to 1.7 and 1.1 too low. No slab in those tests had a U."}, "notes": ["The slab was started in the crystal's magnetic order, and no other was tried at the face.", "The moments are sizes, for each element's outermost atoms, however deep those lie. Each is within a sphere whose radius is about 0.4 of its atom's shortest bond, so a change in that bond at the face changes the value by that alone.", "The cut leaves half of one plane on each side, and a face that ends in a whole plane can have very different values.", "The cut breaks 29.6 Cs–F (3.18 to 3.21 Å) and 4.9 K–F (2.57 Å) bonds per nm², for the two new faces together.", "The slab is bare and stoichiometric. A learned potential (PET-OMat) chose its cut and starting positions, from which r²SCAN+U relaxed it, with its middle held. A reconstruction may have been missed.", "The remaining notes are on the crystal's structure and ground state.", "In our tests on five chlorides and bromides, the gap in r²SCAN with a U was up to 1.5 eV too narrow. We have tested no fluoride, whose gap may be several eV too narrow.", "r²SCAN+U can choose the wrong magnetic order, or give one to a crystal that really has none.", "With a U, an order of the d orbitals can distort a crystal far more than it really does."], "caution": "Some of these results are doubtful; see the notes after them.", "values": {"surface_energy_J_per_m2": 0.41, "ionisation_energy_eV": 5.7, "electron_affinity_eV": 3.16, "ionisation_energy_hse06_eV": 6.73, "electron_affinity_hse06_eV": 2.6, "gap_at_face_eV": 2.54, "tensile_surface_stress_averaged_over_directions_N_per_m": 0.1, "outer_atoms_move_out_from_slab_middle_A": {"Cs": -0.32}, "moment_within_spheres_of_topmost_atoms_μB": {"Co": 3.11}, "their_moment_within_spheres_in_the_crystal_μB": {"Co": 3.16}}, "structure": {"cell": {"a": 6.325, "b": 6.371, "c": 9.047}, "sites": [["Cs", "4i", 0, 0, 0.2508], ["K", "2b", 0, 0.5, 0.5], ["Co", "2d", 0.5, 0, 0.5], ["F", "4j", 0.5, 0, 0.2841], ["F", "8n", 0.211, 0.2843, 0]], "relaxed_in": "r²SCAN+U (U = 2.3 eV on Co)", "starting_structure": "a calculated one from the Materials Project", "slab": {"atoms": 100, "thickness_A": 22.4, "surface_cell": {"a": 6.37, "b": 12.74, "gamma": 90.4}}}, "ground_state": {"method": "r²SCAN+U", "program": "dft", "energy_above_hull_meV_per_atom": 0, "magnetic_order": "antiferromagnetic", "kind_of_order_is_decided_in_this_method": false}, "notes_on_the_results": {"notes": ["In HSE06 the crystal and the slab may have their open shells in different states, so its band edges are less sure.", "In the slab's middle, the orbitals that have a U started from the crystal's own filling. Near its faces they went on from a thinner slab's, which had started from that too. The free atoms were slightly shaken. Some or all of the outer Co ions ended in another filling than the crystal's. The outer ions' other fillings weren't searched, and one may lie lower.", "Another cut of this face gives 0.38 J/m², as the mean of its two sides.", "The remaining notes are on the crystal's structure and ground state.", "The crystal's structure is within 0.1 Å of space group Fm-3m.", "The crystal's relaxation began in space group Fm-3m with 10 atoms in the primitive cell, and didn't keep that symmetry.", "The magnetic order is undecided, since the lowest states are too close to rank with confidence."]}, "run_times": {"this_property": ["The learned potential PET-OMat, first guess at the structure, which DFT may not use (20 atoms): 13 s on 4 vCPUs (AMD EPYC).", "The learned potential PET-OMat, screening and relaxations of candidate slabs, 4 runs: from 91 s (at most 96 atoms, 1 face) to 5.3 min (at most 96 atoms, 9 faces) on 16 vCPUs (AMD EPYC), summing to 12 min.", "r²SCAN+U single point, 20 runs (spin-polarised): from 23 s (60 atoms, 2 k-points, cell with vacuum) to 11 min (100 atoms, 8 k-points, cell with vacuum) on 16 vCPUs, summing to 57 min.", "r²SCAN+U relaxation in a fixed cell, 13 runs (spin-polarised): from 48 s (20 atoms, 48 k-points, 5 steps) to 11 min (60 atoms, 6 k-points, cell with vacuum, 6 steps) on 16 vCPUs, summing to 66 min.", "r²SCAN+U single point with band energies, 5 runs (8 k-points, bands at 17 k-points, spin-polarised, cell with vacuum): from 4.4 min (80 atoms) to 10 min (100 atoms) on 16 vCPUs (Intel Xeon), summing to 40 min.", "r²SCAN+U single point with band energies (20 atoms, 24 k-points, bands at 1 k-point, spin-polarised): 28 s on 4 vCPUs (Intel Xeon).", "HSE06 single point with band energies (20 atoms, 24 k-points, bands at 1 k-point, spin-polarised): 1.9 min on 16 vCPUs (Intel Xeon).", "HSE06 single point, 4 runs (spin-polarised, cell with vacuum): from 2.4 h to 4.4 h (both of those: 60 atoms, 2 k-points) on 16 vCPUs, summing to 12 h.", "HSE06 single point, with its SCF unconverged, 2 runs (60 atoms, 2 k-points, spin-polarised, cell with vacuum): 18 to 19 min each on 16 vCPUs (Intel Xeon).", "HSE06 single point, unfinished (60 atoms, 2 k-points, spin-polarised, cell with vacuum): 5.0 h on 16 vCPUs (Intel Xeon).", "Together these used 336 vCPU-hours.", "These runs were for 5 cuts of its faces together."]}}